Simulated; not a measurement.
{"formula": "Mg2MnWO6", "space_group": "R3", "property": "dielectric response", "method": {"name": "r²SCAN+U (U = 1.7 eV on Mn and 3 eV on W) finite displacements for the vibrations and the Born charges, by forces and Berry phases, and HSE06 perturbation theory for the electronic permittivity, at 0 K, in its magnetic order", "program": "dft", "known_error": "In our tests of this method on magnetic insulators in which HSE06 gave a value, most of them with a U, the electronic permittivity was typically 5% from the measured one (12 crystals, whose mean errors reached 10%), and the static one typically 7% (15, many measured at room temperature, whose mean errors reached 21%)."}, "notes": ["Perturbation theory here doesn't take r²SCAN with spin, so the electronic permittivity is HSE06's, on the same structure.", "The indices and the reflectance, at normal incidence, hold well below the gap and above the vibrations, and the polarisability is by Clausius and Mossotti's relation. A single permittivity is a mean over directions, and the single index and the reflectance follow from the mean electronic permittivity. The principal indices are listed lowest first, and the birefringence is their spread.", "Tensors have x along a and y in the plane of a and b, and a Born tensor is that of the atom at its site's listed position, with a row for each direction of the field. An element's sites are numbered in the structure's order.", "The listed frequencies are harmonic, at Γ and transverse, with each degenerate set given once. Stability away from Γ wasn't calculated.", "The static permittivity is for a cell that keeps its shape, so it leaves out any part from a piezoelectric strain.", "The values leave out spin–orbit coupling.", "The remaining notes are on the crystal's structure and ground state.", "In our tests on oxides of divalent Mn or Ni, the gap in r²SCAN with a U was mostly too narrow, by up to 1.8 eV.", "With spin–orbit coupling a gap in r²SCAN+U is usually too narrow, so it needn't be nearer the real one than the gap without.", "r²SCAN+U can choose the wrong magnetic order, or give one to a crystal that really has none."], "values": {"static_permittivity": 16.3, "electronic_permittivity": 4.25, "ionic_permittivity": 12.1, "refractive_index": 2.06, "principal_refractive_indices": [2.054, 2.066, 2.066], "birefringence": 0.012, "reflectance_below_the_gap": 0.12, "electronic_polarisability_Å3_per_formula_unit": 13.5, "static_permittivity_tensor": [[15.1, 0, 0], [0, 15.1, 0], [0, 0, 18.8]], "electronic_permittivity_tensor": [[4.27, 0, 0], [0, 4.27, 0], [0, 0, 4.22]], "born_charges_e": [{"site": "Mg1", "mean": 2.02, "tensor": [[2.36, 0.07, 0], [-0.07, 2.36, 0], [0, 0, 1.36]]}, {"site": "Mg2", "mean": 2.23, "tensor": [[2.01, -0.35, 0], [0.35, 2.01, 0], [0, 0, 2.67]]}, {"site": "Mn", "mean": 2.63, "tensor": [[2.62, 0.45, 0], [-0.45, 2.62, 0], [0, 0, 2.65]]}, {"site": "W", "mean": 6.95, "tensor": [[7.11, -0.56, 0], [0.56, 7.11, 0], [0, 0, 6.62]]}, {"site": "O1", "mean": -2.3, "tensor": [[-3.25, -0.21, 0.99], [-0.33, -1.55, 0.09], [1.3, 0.07, -2.11]]}, {"site": "O2", "mean": -2.3, "tensor": [[-2.03, 0.64, -0.78], [0.5, -2.56, 0.83], [-0.66, 0.6, -2.32]]}], "infrared_active_frequencies_cm-1": [157, 201, 207, 233, 279, 293, 309, 358, 368, 370, 407, 416, 486, 539, 578, 607, 641, 792], "permittivity_that_each_adds": [1.02, 0.65, 1.75, 2.12, 0.46, 0.08, 1.08, 1.14, 0.06, 0.17, 0.21, 0.97, 1.31, 0.32, 0.02, 0.24, 0.45, 0.02], "other_optical_frequencies_cm-1": [], "highest_polar_longitudinal_frequency_cm-1": 808}, "structure": {"cell": {"a": 5.182, "c": 14.025}, "sites": [["Mg", "3a", 0, 0, 0], ["Mg", "3a", 0, 0, 0.4999], ["Mn", "3a", 0, 0, 0.2167], ["W", "3a", 0, 0, 0.7035], ["O", "9b", 0.0035, 0.6424, 0.4338], ["O", "9b", 0.0077, 0.291, 0.6093]], "relaxed_in": "r²SCAN+U (U = 1.7 eV on Mn and 3 eV on W)", "starting_structure": "a calculated one from the Materials Project"}, "ground_state": {"method": "r²SCAN+U", "program": "dft", "energy_above_hull_meV_per_atom": 17, "magnetic_order": "antiferromagnetic"}, "notes_on_the_results": {"notes": ["Of the 12.1 that the ions add to the mean permittivity, 2.12 comes from the vibration at 233 cm⁻¹ (kinetic energy 59% O, 25% Mg and 14% W), 1.75 from that at 207 cm⁻¹ (50% Mg, 24% O and 18% W) and 1.31 from that at 486 cm⁻¹ (89% O). The lowest vibration that adds 0.1 or more is at 157 cm⁻¹ (70% Mn and 11% W), and adds 1.02. The polar vibrations' mean frequency, weighted by what each adds and taken over inverse squares, is 258 cm⁻¹.", "The lowest optical vibration's kinetic energy is 70% Mn and 11% W, and the highest one's 100% O.", "For comparison, the crystal was relaxed again and calculated wholly in PBEsol, with a U of 3.9 eV on Mn and 6.2 eV on W. Its volume there is 0.4% larger. Its gap on the k-mesh is then 2.59 eV. That gives a mean electronic permittivity of 4.69 and a static one of 17.2, with the lowest vibration at 152 cm⁻¹. That relaxation, and any run in PBEsol with phonons or Berry phases, count in this record's times, but not in its values."]}, "run_times": {"this_property": ["r²SCAN+U finite-difference Γ-point phonons with their ground state (20 atoms, 81 k-points, spin-polarised): 12 s on one H100 GPU.", "r²SCAN+U single point with Berry-phase polarisation, 17 runs (20 atoms, 6×6×6 k-mesh, spin-polarised): 46 s to 9.9 min each on 4 vCPUs, summing to 47 min.", "r²SCAN+U single point with Berry-phase polarisation, 2 runs (20 atoms, 6×6×6 k-mesh, spin-polarised): 4 to 5 s each on one H100 GPU.", "r²SCAN+U single point with Berry-phase polarisation, 2 runs (20 atoms, 6×6×6 k-mesh, spin-polarised): 44 to 49 s each on 16 vCPUs.", "HSE06 single point (20 atoms, 25 k-points, spin-polarised): 21 s on 16 vCPUs (Intel Xeon Platinum 8488C).", "HSE06 DFPT permittivity and Born charges with their ground state (20 atoms, 25 k-points, further k-points of its own for the field's response, spin-polarised): 2.8 min on 32 vCPUs (AMD EPYC).", "PBEsol+U single point (20 atoms, 49 k-points, spin-polarised): 3 s on one H100 GPU.", "PBEsol+U single point (20 atoms, 196 k-points, spin-polarised): 36 s on 4 vCPUs (Intel Xeon 6975P-C).", "PBEsol+U relaxation (20 atoms, 49 k-points, spin-polarised, 6 steps): 12 s on 4 vCPUs (Intel Xeon 6975P-C).", "PBEsol+U single point with band energies, 3 runs (20 atoms, 196 k-points, spin-polarised): from 34 s (bands at 15 k-points) to 3.2 min (bands at 48 k-points) on 4 vCPUs, summing to 4.6 min.", "PBEsol+U DFPT Γ-point phonons, permittivity and Born charges with their ground state (20 atoms, 81 k-points, further k-points of its own for the field's response, spin-polarised): 5.4 min on 4 vCPUs (Intel Xeon 6975P-C).", "Together these used 5.9 vCPU-hours and 24 s of an H100."]}}